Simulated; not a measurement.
{"formula": "CeYS2", "space_group": "R-3m", "property": "magnetic ground state among collinear orders", "method": {"name": "r²SCAN", "program": "dft", "known_error": "On compounds of Ce, Yb and the actinides in our tests, it told rightly whether a magnet has a net moment or is an antiferromagnet in 29 of 41, and gave moments to 30 of 43 that have no magnetic order. Its competing phases and elements may have used any of our builds. Put on one zero, their energies agreed within 0.13 meV per atom in nine of ten, but about one magnetic run in fifty ended in another state."}, "notes": ["The moments are spins alone, and a site's is that within a sphere whose radius is about 0.4 of its atom's shortest bond.", "The polarisation is averaged over about 0.1 eV.", "r²SCAN leaves the 4f electron of trivalent Ce at the Fermi level, which can make an insulator a metal. A partly filled 4f shell has several states in r²SCAN, and a calculation can end in one that is up to 0.1 eV per atom above the lowest.", "r²SCAN can give a metal moments that are too large, or that the real one lacks, and can choose the wrong order.", "The moment on Ce is the spin alone, without the orbital moment, which opposes the spin and is usually larger."], "caution": "Some of these results are doubtful; see the notes after them.", "values": {"magnetic_order": "ferromagnetic", "kind_of_order_is_decided_in_this_method": false, "net_moment_μB_per_formula_unit": 1.22, "magnetisation_T": 0.16, "site_moments_μB": {"Ce": 1.04}, "spin_polarisation_at_fermi_level_percent": 22, "list_of_orders_from_another_structure_or_filling": [{"order": "parallel spins", "energy_meV_per_magnetic_atom": 0}, {"order": "spins opposed in none of the Ce–Ce pairs at 3.96 Å and all at 7.02 Å", "energy_meV_per_magnetic_atom": 2.2}, {"order": "spins opposed in half of the Ce–Ce pairs at 3.96 Å and 1/3 at 7.02 Å", "energy_meV_per_magnetic_atom": 3.4}, {"order": "spins opposed in half of the Ce–Ce pairs at 3.96 Å and 2/3 at 7.02 Å", "energy_meV_per_magnetic_atom": 8.0}, {"order": "spins opposed in all of the Ce–Ce pairs at 3.96 Å and 2/3 at 7.02 Å", "energy_meV_per_magnetic_atom": 46}]}, "structure": {"cell": {"a": 3.971, "c": 19.913}, "sites": [["Ce", "3a", 0, 0, 0], ["Y", "3b", 0, 0, 0.5], ["S", "6c", 0, 0, 0.2445]], "relaxed_in": "r²SCAN", "starting_structure": "a calculated one from the Alexandria database"}, "ground_state": {"method": "r²SCAN", "program": "dft", "energy_above_hull_meV_per_atom": 0}, "notes_on_the_results": {"notes": ["By their coarse meshes of k-points, the list's energies can be several meV off.", "The runs in the list of orders had another structure, spin state or filling of the orbitals than the ground state, so their energies don't measure the coupling of its spins.", "The magnetic order is undecided, since the lowest states are too close to rank with confidence. One of them has opposed spins and no net moment, and the values are for another.", "This is the lowest state found from 17 collinear starts. The list's distances and energies, per Ce, are from rougher runs with fewer k-points, on one structure close to the final one. With the two compared states relaxed and with the full k-points, the best other state lies 1.1 meV per Ce higher. The list leaves out further states, from +72 up.", "Parallel spins gain 49 meV per Ce on leaving the crystal's symmetry, under which the electrons share a degenerate level's orbitals equally. That comes from filling some of those orbitals rather than others, together with the distortion, and mostly from the filling if the atoms hardly move.", "Spin–orbit coupling, which the search of orders leaves out, splits an f shell's levels by itself, so the real crystal may gain nothing by distorting.", "A distortion to a lower symmetry strains the crystal by up to 0.5%, which is averaged out in the structure that is given."]}}